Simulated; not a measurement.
{"formula": "Al2SiTe", "space_group": "I-42d", "property": "point defect", "of": {"defect": "interstitial Si"}, "method": {"name": "HSE06 supercell at one k-point, with the atoms held where r²SCAN+rVV10 left them after a search in PBEsol, and corrected for its size", "program": "VASP 6.6.1, with our DFT code for the band gap and the permittivities, and pydefect 0.10.1 for the correction"}, "notes": ["Charges from +4 to 0 were calculated, in a supercell of 48 atoms whose images lie 11.1 Å apart. There, at one mean-value k-point, away from Γ, VASP relaxed 29 defect structures with PBEsol, and then, with r²SCAN+rVV10, the best at each charge that the defect held. A relaxation stops, often at its first step in the second functional, once it is predicted to gain under 4 meV more in the first or 8 meV in the second, and that gain is counted. One that runs out of steps may have up to 50 meV left. The size correction (after Kumagai and Oba) uses a static permittivity of 11.5 to 12.1 by axis.", "Each charge's spin was chosen at a k-point that splits degenerate levels, and in PBEsol unless another came close there, so a higher one may be the true one. Only its likeliest places were calculated, so a lower one may have been missed. Only the nearest neighbours are listed, so longer bonds may be left out.", "The remaining notes are on the crystal's structure and ground state.", "The gap in r²SCAN+rVV10 is typically 20 to 30% too narrow, by our tests.", "With spin–orbit coupling a gap in r²SCAN+rVV10 is usually too narrow, so it needn't be nearer the real one than the gap without."], "caution": "Some of these results are doubtful; see the notes after them.", "structure": {"cell": {"a": 5.941, "c": 11.883}, "sites": [["Al", "8d", 0.2047, 0.25, 0.125], ["Si", "4a", 0, 0, 0], ["Te", "4b", 0, 0, 0.5]], "relaxed_in": "r²SCAN+rVV10", "starting_structure": "a calculated one from the Alexandria database"}, "values": {"host_band_gap_eV": 1.58, "stable_charges": null, "transition_levels": [{"charges": "+2/+1", "above_valence_band_eV": 0.7, "below_conduction_band_eV": 0.88}, {"charges": "+1/0", "above_valence_band_eV": 0.99, "below_conduction_band_eV": 0.59}]}, "ground_state": {"method": "r²SCAN+rVV10", "program": "our DFT code", "energy_above_hull_meV_per_atom": 41, "magnetic_order": "none"}, "notes_on_the_results": {"notes": ["VASP then ran HSE06 on four of the defect's structures and on the perfect cell, with the atoms held. Those are the states that were stable in r²SCAN or might become so, and the hybrid hasn't tested any other charge. The valence-band top is the perfect cell's highest level, moved by r²SCAN's step from its k-point to the true top, and the gap of 1.6 eV is HSE06's by our DFT code. These values leave out spin–orbit coupling, which narrows the ground state's gap by 0.12 eV.", "The study in r²SCAN has these doubts. A separate search, for the crystal's doping limits, found this defect lower, with a formation energy at the valence-band top of 5.89 eV at a charge of −2. So which charges are stable isn't settled, nor is any level or energy that this undercuts. The hybrid ran only on its structures, so a level beside a charge of −2 isn't settled here either.", "As the Fermi level rises through the gap, the defect's charge seems to go from +2 to +1, then 0. (+2/+1) lies 0.70 eV above the valence-band top and 0.88 eV below the conduction-band bottom. (+1/0) lies 0.99 eV above the valence-band top and 0.59 eV below the conduction-band bottom. No negative state was found to be stable in the gap.", "Counting from the valence-band top, the study from r²SCAN+rVV10's energies, in the same gap, has (+2/+1) at 0.62 eV; (+1/0) at 0.96 eV.", "At a charge of +2, it has 4 Al at 2.60 to 2.92 Å, 3 Si at 2.65 to 2.91 Å and 2 Te at 2.99 to 3.03 Å. At a charge of +1, with one unpaired electron and 45% of the atoms' spin on one Si, it has 4 Al at 2.51 to 2.88 Å and 3 Si at 2.60 to 2.93 Å. At a charge of 0, it has 4 Al at 2.46 to 2.74 Å and 3 Si at 2.64 to 2.88 Å.", "No run was made at a negative charge, since the search stops where PBEsol shows no level of the defect's own for more electrons, so such a state isn't ruled out."], "on_the_method": {"known_error": "This sort of defect wasn't checked systematically, but donors' levels deeper than 0.1 eV were 0.3 eV from measured ones on average, and anion vacancies' 0.5 eV."}}, "run_times": {"this_property": ["Our DFT code, r²SCAN single point, 2 runs (8 atoms): 4 s (75 k-points) and 9 s (200 k-points) on 4 vCPUs.", "Our DFT code, r²SCAN single point with band energies, 3 runs (8 atoms, 75 k-points): from 5 s (bands at 6 k-points) to 8 s (bands at 22 k-points) on 4 vCPUs, summing to 20 s.", "Our DFT code, HSE06 single point with band energies (8 atoms, 75 k-points, bands at 3 k-points): 58 s on 16 vCPUs (AMD EPYC).", "Our DFT code, r²SCAN single point with band energies (8 atoms, 5×5×5 k-mesh, bands at 4 k-points): 7 s on 4 vCPUs (AMD EPYC).", "Our DFT code, r²SCAN DFPT Γ-point phonons, permittivity and Born charges with their ground state (8 atoms, 147 k-points, 8×8×8 k-mesh for the density and further k-points of its own for the field's response): 28 s on 16 vCPUs (AMD EPYC).", "pydefect, finite-size charge corrections, 27 runs: 2 to 3 s each on 4 vCPUs, summing to 67 s.", "Its runs, timed or not, include those on the perfect crystal, and the semilocal search for the defect's structures."]}}